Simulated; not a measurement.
{"formula": "Ba4LaTiNb3O15", "space_group": "P3m1", "property": "elastic stiffness", "method": {"name": "r²SCAN, from the stresses under small strains with the atoms relaxed, at 0 K", "program": "dft", "known_error": "In our tests of r²SCAN on semiconductors and insulators without moments, the bulk modulus was typically 6% from the measured one (167 crystals), and the shear modulus 4%, mostly too high (57)."}, "notes": ["The remaining notes are on the crystal's structure and ground state.", "In a wide-gap oxide of Ti, V, Nb, Ta, Mo or W, the gap in r²SCAN is typically 0 to 15% below the measured edge of absorption, by our tests."], "caution": "Some of these results are doubtful; see the notes after them.", "structure": {"cell": {"a": 5.74, "c": 11.68}, "sites": [["Ba", "1a", 0, 0, 0], ["Ba", "1a", 0, 0, 0.3691], ["Ba", "1b", "1/3", "2/3", 0.1486], ["Ba", "1c", "2/3", "1/3", 0.5771], ["La", "1b", "1/3", "2/3", 0.7879], ["Ti", "1a", 0, 0, 0.6806], ["Nb", "1b", "1/3", "2/3", 0.4761], ["Nb", "1c", "2/3", "1/3", 0.259], ["Nb", "1c", "2/3", "1/3", 0.8844], ["O", "3d", 0.1695, 0.8305, 0.5827], ["O", "3d", 0.4967, 0.5033, 0.9532], ["O", "3d", 0.4977, 0.5023, 0.3844], ["O", "3d", 0.8311, 0.1689, 0.1858], ["O", "3d", 0.8359, 0.1641, 0.7691]], "relaxed_in": "r²SCAN", "starting_structure": "a calculated one from the Materials Project"}, "values": {"bulk_modulus_GPa": null, "shear_modulus_GPa": null, "young_modulus_GPa": null, "poisson_ratio": null, "elastically_stable": null, "elastic_constants_GPa": null, "density_g_per_cm3": 6.25}, "ground_state": {"method": "r²SCAN", "program": "dft", "energy_above_hull_meV_per_atom": 15, "magnetic_order": "none"}, "notes_on_the_results": {"notes": ["A strain of about 1% moves atoms by up to 0.24 Å, too far for the stresses to be taken as linear in it, so there are no reliable elastic constants. The crystal is very soft along that motion, or unstable. Atoms of the site La move furthest, one of them roughly along [1−10], under the strain ε₁ = +0.3%, ε₂ = +0.7%, ε₆ = +0.9% (x along a and y in the plane of a and b).", "A linear fit to the stresses all the same gives, in GPa, C₁₁ = 239, C₁₂ = 64.4, C₁₃ = 57.2, C₃₃ = 182, C₄₄ = 17.3, C₁₄ = −6.4 (atoms relaxed under strains of about 1%, x along a and y in the plane of a and b). Hill's mean of those gives a bulk modulus of 112 GPa and a shear modulus of 44.3 GPa. These numbers may be far off, and don't count as results.", "The remaining notes are on the crystal's structure and ground state.", "Learned potentials relaxed some other structures of this formula and put them higher, and DFT didn't calculate them, so one may still be lower."]}, "run_times": {"this_property": ["r²SCAN relaxation in a fixed cell for the elastic constants, 4 runs (24 atoms, 75 k-points): from 4.4 min (10 steps) to 5.2 min (12 steps) on 4 vCPUs (AMD EPYC), summing to 19 min."]}}